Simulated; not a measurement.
{"reaction": "Mg(Me-amd)2 + H2O → Mg(OH)(Me-amd) + HMe-amd", "what": "Exchange of Me-amd in bis(N,N'-dimethylacetamidinato)magnesium with H2O, in the gas", "ligands": {"Me-amd": "N,N'-dimethylacetamidinato", "OH": "hydroxo"}, "about": "Each species is calculated as one uncharged molecule in vacuum, in its lowest form found, whatever its form in a real solid, liquid or vapour. Molecules are chosen to fill series, and some have never been made.", "series": ["Exchange of Me-amd in M(Me-amd)2 with H2O, in the gas", "Exchange of X in MgX2 with H2O, in the gas"], "method": {"program": "The DFT code, in Gaussian basis sets, with all electrons and scalar relativity (X2C).", "structures": "Shapes, conformers and spins were searched with the learned potential OrbMol-v2. The lowest few of each spin were then relaxed in PBE0-D3(BJ), which also gave the harmonic vibrations. That used x2c-TZVPPall on C and H, and the energies' basis on other atoms.", "energies": "Single points on those structures, each with a search for lower electronic states, in x2c-TZVPPall (quadruple zeta from K on) with added diffuse functions, and with no counterpoise correction. Open shells are unrestricted, and so is a singlet where that lowers it. Each species has the spin that is lowest in ωB97M-V, which is the main method. ωB97M(2) is a double hybrid.", "CCSD(T)": "On restricted Hartree–Fock orbitals, in x2c-TZVPPall, plus MP2's change on going to x2c-QZVPPall with added diffuse functions. Hf to Hg instead have cc-pwCVTZ-PP and cc-pwCVQZ-PP, with core potentials. The valence is correlated, with any shells just under it, and the rest is frozen. It isn't extrapolated to a complete basis.", "thermal_terms": "An ideal gas at 1 bar, of rigid rotors with PBE0-D3(BJ)'s unscaled harmonic vibrations. The entropy of modes under about 100 cm⁻¹ is damped by Grimme's formula. Only one conformer counts, so entropies and free energies of floppy molecules are rough. All the methods share these terms, and the spin–orbit shift.", "charges_and_bond_orders": "Intrinsic charges and spin populations come from the DFT code's own form of intrinsic atomic orbitals, and bond orders are Wiberg–Mayer indices in similar orbitals.", "spin_orbit_coupling": "Only degenerate radicals' first-order lowering is counted, from their PBE0 orbitals, or for a free atom from the DFT code's built-in PBE atom."}, "check_against_measurements": "This reaction counts as unchecked, as the check had too few cases like it. On 30 measured exchange enthalpies (nearly all the mean, per ligand, of replacing all of a centre's halides, methyls or hydrides with HF or water), ωB97M-V is off by a mean of 5 kJ/mol (11%), and passes the marks that were set beforehand.", "check_of_the_search": "Of 139 random reactions that were searched again, with 2.5 times the effort and other random starts, 0 of 263 species and 2 of 32 saddles came out over 4 kJ/mol lower. The largest fall in a barrier was 41 kJ/mol (13%). The reaction enthalpies moved by a mean of 0.1 kJ/mol (0.04%). That leaves out 1 whose repeat hadn't ended.", "products_less_reactants": {"enthalpy_at_298_K_kJ_per_mol": {"ωB97M-V": 47.3, "PBE0-D3(BJ)": 53.1, "r²SCAN-D4": 51.1, "ωB97M(2)": 50.2, "CCSD(T)": 53.0}, "agreement": "The 5 values agree on its sign. They span 6 kJ/mol, or 12% of ωB97M-V's.", "its_parts_kJ_per_mol": {"ωB97M-V electronic energy": 45.9, "spin–orbit shift": 0.0, "PBE0-D3(BJ) zero-point energy": 4.2, "heating to 298 K": -2.8}, "PBE0-D3(BJ)_entropy_at_298_K_J_per_mol_K": 58, "ωB97M-V_Gibbs_energy_at_1_bar_kJ_per_mol": {"298 K": 30, "500 K": 16, "700 K": 2}, "D3(BJ)_dispersion's_part_of_PBE0's_value_kJ_per_mol": 7.2}, "barrier": {"path": "One step, in the reactant's spin, in which one molecule of the co-reactant binds to the centre, and passes a hydrogen to the leaving ligand's donor atom. No other mechanism was searched, and one may be faster. Any complex of the two reactants isn't calculated here. Where a Lewis acid meets a base such as NH3 or H2O, the barrier from their complex can be higher by 100 kJ/mol or more.", "search": "It's the lowest found in 24 tries with the learned potential OrbMol-v2, refined in PBE0-D3(BJ). Only the potential's own saddle, which lies close by, was followed downhill to both sides. ", "check_against_measurements": "This kind of step is unchecked, as the check had no such case. A check on 9 measured activation energies (of β-hydride elimination from alkyls of B, Al and Ga, and of the decay of SiH4, Si2H6 and GeH4) missed its marks, as only 5 gave a saddle in PBE0. With ωB97M-V added for such saddles, 9 of the same cases give one, and ωB97M-V is off by a mean of 10 kJ/mol (6.3%), and most on Si2H6, whose saddle lies under its products. Its changes between like molecules are 83% off, and too few are clear for a verdict.", "notes": ["The saddle lies below the separate reactants, which first bind to each other.", "In enthalpy the saddle lies below the separate products, so parting those takes more than this barrier."], "from_the_separate_reactants_to_the_saddle_without_tunnelling": {"enthalpy_at_298_K_kJ_per_mol": {"ωB97M-V": -43.5, "PBE0-D3(BJ)": -48.1, "r²SCAN-D4": -52.9, "ωB97M(2)": -42.0, "CCSD(T)": -42.7}, "agreement": "The 5 values agree on its sign. They span 11 kJ/mol, or 25% of ωB97M-V's.", "its_parts_kJ_per_mol": {"ωB97M-V electronic energy": -43.7, "spin–orbit shift": 0.0, "PBE0-D3(BJ) zero-point energy": 6.3, "heating to 298 K": -6.1}, "PBE0-D3(BJ)_entropy_at_298_K_J_per_mol_K": -148, "ωB97M-V_Gibbs_energy_at_1_bar_kJ_per_mol": {"298 K": 1, "500 K": 31, "700 K": 61}, "D3(BJ)_dispersion's_part_of_PBE0's_value_kJ_per_mol": -9.6}, "saddle_in_PBE0-D3(BJ)": {"imaginary_wavenumber_cm⁻¹": 76, "breaking": [{"bond": "O–H", "length_Å": 1.043, "order": 0.6}, {"bond": "Mg–N", "length_Å": 2.509, "order": 0.05}], "forming": [{"bond": "N–H", "length_Å": 1.557, "order": 0.24}, {"bond": "Mg–O", "length_Å": 2.055, "order": 0.13}], "moving_hydrogen's_intrinsic_charge_e": 0.35, "centre's_intrinsic_charge_e": 1.59, "atoms_Å": "Mg 0.000 0.000 0.000; C 2.263 -1.605 -1.925; N 1.564 -0.569 -1.223; C 1.969 0.693 -1.257; C 3.175 1.161 -2.015; N 1.222 1.539 -0.560; C 1.543 2.934 -0.506; H 3.297 -1.743 -1.582; H 2.297 -1.448 -3.012; H 1.748 -2.553 -1.762; H 3.881 1.639 -1.333; H 3.681 0.350 -2.531; H 2.884 1.916 -2.749; H 0.808 3.445 0.116; H 1.526 3.421 -1.491; H 2.530 3.134 -0.065; C -2.559 1.674 2.308; N -1.955 0.750 1.383; C -2.624 0.308 0.327; C -4.084 0.585 0.112; N -1.929 -0.386 -0.560; C -2.578 -0.967 -1.703; H -3.404 1.246 2.865; H -1.811 1.969 3.044; H -2.913 2.594 1.827; H -4.550 1.043 0.980; H -4.610 -0.342 -0.122; H -4.217 1.250 -0.744; H -3.288 -1.762 -1.436; H -1.824 -1.417 -2.349; H -3.126 -0.234 -2.309; O 0.040 -0.731 1.920; H -0.864 -0.210 1.940; H -0.119 -1.650 2.133"}}, "rates": {"method": "Transition-state theory for this one path, with no tunnelling or recrossing, for a free precursor molecule in 100 Pa of the co-reactant. It's capped where the step or its reverse would outrun the collisions of hard spheres 5 Å across. Where the two bind by over about 90 kJ/mol, most of the precursor can be held as their complex, and reacts more slowly than this. It's the forward rate alone, in the high-pressure limit, so a small molecule at a reactor's pressure can be far slower, and a surface far faster. The rates aren't checked against measurements, and an error of 10 kJ/mol changes one 8-fold at 300 °C. The methods share their entropies, whose error can be tenfold too, and isn't in the spread.", "200 °C": {"log10_of_the_rate_per_s": {"ωB97M-V": 4.7, "PBE0-D3(BJ)": 4.1, "r²SCAN-D4": 4.3, "ωB97M(2)": 4.4, "CCSD(T)": 4.1}, "spread_across_methods_in_powers_of_ten": 0.6, "in_ωB97M-V": {"set_by": "the products' parting", "ΔH_kJ_per_mol": 47, "log10_of_the_prefactor_of_exp(−ΔH/RT)_per_s": 9.9}}, "300 °C": {"log10_of_the_rate_per_s": {"ωB97M-V": 5.7, "PBE0-D3(BJ)": 5.1, "r²SCAN-D4": 5.3, "ωB97M(2)": 5.4, "CCSD(T)": 5.2}, "spread_across_methods_in_powers_of_ten": 0.5, "in_ωB97M-V": {"set_by": "the products' parting", "ΔH_kJ_per_mol": 47, "log10_of_the_prefactor_of_exp(−ΔH/RT)_per_s": 9.9}}, "400 °C": {"log10_of_the_rate_per_s": {"ωB97M-V": 5.7, "PBE0-D3(BJ)": 5.9, "r²SCAN-D4": 6.0, "ωB97M(2)": 5.6, "CCSD(T)": 5.6}, "spread_across_methods_in_powers_of_ten": 0.5, "in_ωB97M-V": {"set_by": "the saddle", "ΔH_kJ_per_mol": -44, "log10_of_the_prefactor_of_exp(−ΔH/RT)_per_s": 2.3}}}, "species": [{"species": "Mg(Me-amd)2", "name": "bis(N,N'-dimethylacetamidinato)magnesium", "formula": "C8H18MgN4", "spin": "singlet", "starts_relaxed": {"by the learned potential": 32, "by DFT, until clearly higher": 1}, "in_PBE0-D3(BJ)": {"bonds_to_the_centre": [{"ligand": "Me-amd", "count": 2, "binds": "by 2 of its 2 possible donor atoms", "distances_Å": {"Mg–N": [2.049, 2.053]}, "sum_of_those_bonds'_orders": 0.37, "ligand's_intrinsic_charge_e": -0.78}], "angles_degrees": {"N–Mg–N": [66, 134, 135]}, "centre's_charge_e": {"intrinsic": 1.57, "Bader": 1.72}, "dipole_moment_D": 0.01, "highest_filled_level_eV": -5.37, "orbital_gap_eV": 5.1, "zero_point_energy_kJ_per_mol": 689.4, "entropy_at_298_K_J_per_mol_K": 549, "strongest_harmonic_infrared_bands_[cm⁻¹,km/mol]": [[506, 133], [1275, 159], [1434, 348], [1591, 1119], [2979, 435]], "atoms_Å": "Mg 0.000 0.000 0.000; C 2.679 -2.031 -0.061; N 1.839 -0.881 -0.237; C 2.286 0.235 -0.795; C 3.689 0.412 -1.294; N 1.392 1.212 -0.889; C 1.742 2.473 -1.473; H 3.544 -1.840 0.587; H 3.059 -2.438 -1.007; H 2.098 -2.823 0.412; H 4.157 1.264 -0.797; H 4.302 -0.470 -1.128; H 3.678 0.636 -2.362; H 0.870 3.127 -1.463; H 2.068 2.390 -2.519; H 2.540 2.996 -0.928; C -1.509 0.577 2.948; N -1.295 0.206 1.579; C -2.280 -0.239 0.811; C -3.694 -0.399 1.282; N -1.928 -0.543 -0.432; C -2.895 -1.035 -1.369; H -1.863 -0.254 3.572; H -0.563 0.911 3.375; H -2.221 1.404 3.067; H -3.818 -0.121 2.325; H -4.015 -1.435 1.154; H -4.360 0.216 0.673; H -3.354 -1.984 -1.059; H -2.406 -1.217 -2.326; H -3.714 -0.328 -1.557"}}, {"species": "H2O", "name": "water", "formula": "H2O", "smiles": "O", "spin": "singlet"}, {"species": "Mg(OH)(Me-amd)", "name": "(N,N'-dimethylacetamidinato)(hydroxo)magnesium", "formula": "C4H10MgN2O", "spin": "singlet", "starts_relaxed": {"by the learned potential": 32, "by DFT, until clearly higher": 1}, "in_PBE0-D3(BJ)": {"bonds_to_the_centre": [{"ligand": "OH", "count": 1, "distances_Å": {"Mg–O": 1.797}, "bond_order": 0.32, "relaxed_force_constant_N_per_m": 216, "ligand's_intrinsic_charge_e": -0.87}, {"ligand": "Me-amd", "count": 1, "binds": "by 2 of its 2 possible donor atoms", "distances_Å": {"Mg–N": [2.025, 2.032]}, "sum_of_those_bonds'_orders": 0.41, "ligand's_intrinsic_charge_e": -0.77}], "angles_degrees": {"N–Mg–N": [67], "N–Mg–O": [143, 150]}, "centre's_charge_e": {"intrinsic": 1.64, "Bader": 1.73}, "dipole_moment_D": 3.75, "highest_filled_level_eV": -5.94, "orbital_gap_eV": 5.49, "zero_point_energy_kJ_per_mol": 377.6, "entropy_at_298_K_J_per_mol_K": 435, "strongest_harmonic_infrared_bands_[cm⁻¹,km/mol]": [[143, 109], [764, 123], [1436, 182], [1584, 574], [2991, 191]], "atoms_Å": "Mg 0.000 0.000 0.000; O 1.368 -1.140 -0.240; H 2.106 -1.328 -0.805; C -1.224 2.713 -1.529; N -1.050 1.634 -0.597; C -1.868 1.454 0.433; C -3.038 2.340 0.730; N -1.576 0.412 1.203; C -2.374 0.095 2.352; H -0.438 2.659 -2.283; H -2.182 2.671 -2.062; H -1.149 3.702 -1.060; H -3.956 1.749 0.748; H -3.148 3.139 0.003; H -2.926 2.780 1.723; H -3.417 -0.135 2.099; H -1.961 -0.787 2.841; H -2.390 0.900 3.098"}}, {"species": "HMe-amd", "name": "N,N'-dimethylacetamidine", "formula": "C4H10N2", "smiles": "CN=C(C)NC", "spin": "singlet"}], "run_times": ["search over shapes, conformers and spins, with the learned potential OrbMol-v2, 4 runs (3 to 31 atoms): 13 to 227 s each on 4 vCPUs (AMD EPYC).", "PBE0-D3(BJ) relaxations and vibrations, in the DFT code (31 atoms): 288 s on 16 vCPUs (AMD EPYC).", "single points in four functionals, with PBE0's charges and bond orders, in the DFT code, 2 runs (31 to 34 atoms): 148 to 177 s each on 16 vCPUs (AMD EPYC).", "PBE0-D3(BJ) relaxations and vibrations, in the DFT code, 2 runs (3 to 16 atoms): 7 to 44 s each on 4 vCPUs (AMD EPYC).", "single points in four functionals, with PBE0's charges and bond orders, in the DFT code, 2 runs (3 to 16 atoms): 13 to 51 s each on 4 vCPUs (AMD EPYC).", "PBE0-D3(BJ) relaxations and vibrations, in the DFT code (18 atoms): 139 s on 8 vCPUs (AMD EPYC).", "single points in four functionals, with PBE0's charges and bond orders, in the DFT code (18 atoms): 94 s on 8 vCPUs (AMD EPYC).", "CCSD(T) in a triple-zeta basis, and MP2 in a quadruple-zeta one, in the DFT code, 2 runs (31 to 34 atoms): 62 to 84 s each on one H200.", "CCSD(T) in a triple-zeta basis, and MP2 in a quadruple-zeta one, in the DFT code (3 atoms): 3 s on 4 vCPUs (AMD EPYC).", "CCSD(T) in a triple-zeta basis, and MP2 in a quadruple-zeta one, in the DFT code, 2 runs (16 to 18 atoms): 42 to 305 s each on 16 vCPUs (AMD EPYC).", "search for the saddle point, with the learned potential OrbMol-v2 (34 atoms): 1,236 s on 4 vCPUs (AMD EPYC).", "PBE0-D3(BJ) saddle search and vibrations, in the DFT code (34 atoms): 227 s on 16 vCPUs (Intel Xeon)."]}